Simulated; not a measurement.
{"formula": "Zr3PdPt2In2Ga", "space_group": "Amm2", "property": "orbital make-up of the electronic states", "method": {"name": "r²SCAN, with Löwdin's projections of the states", "program": "our DFT code", "known_error": "In our tests on 61 crystals, our DFT code and VASP agreed within 0.05 eV on a centre and 1 point on a share nine times in ten, but another choice of orbitals often changes a share by 10 to 60% of itself, and typically moves a centre by 0.1 eV, or by 0.3 for an early metal's d and 0.7 for a metal's p."}, "notes": ["Our DFT code projects the states on free atoms' orbitals, made orthogonal by Löwdin's method, and our own script averages over energy, so counts and shares are approximate.", "A shell's centre is the mean energy of the middle 80% of its filled states, over all its element's atoms, and its marks are the means around their 10% and 90% points. Its count includes its share of the bonds, so a formally empty shell has one too.", "Energies are from the Fermi level, and states are counted down to −12 eV, or −17 for Zr 4d, In 5s, In 5p, Ga 4s and Ga 4p. A shell may have gaps between its marks, so its centre is a mean and needn't be a level. Weight in a distant band can pull a mark far out, and the centre too.", "Densities of states are of both spins, and are converged to about 5%, except beside narrow peaks and in dips. Those at the Fermi level are averaged over about 0.1 eV, so beside a steep edge they take in its tail.", "The rest of the states lies in shells that aren't named, such as most elements' outer s, or in no orbital, as between the atoms. Most metals' empty p shells aren't projected on, so their neighbours' counts and shares take in part of that weight.", "These states are calculated without spin–orbit coupling, which would split In 5p and Pt 5d."], "structure": {"cell": {"a": 3.603, "b": 12.807, "c": 7.349}, "sites": [["Zr", "2a", 0, 0, 0], ["Zr", "4d", 0, 0.1974, 0.3806], ["Pd", "2a", 0, 0, 0.5637], ["Pt", "4e", 0.5, 0.1642, 0.0941], ["In", "4e", 0.5, 0.1298, 0.7196], ["Ga", "2b", 0.5, 0, 0.3181]], "relaxed_in": "r²SCAN", "starting_structure": "a calculated one from the Open Quantum Materials Database"}, "values": {"filled_shells": {"Zr 4d": {"electrons_per_atom": 2.9, "centre_eV": -2.76, "lower_mark_eV": -5.9, "upper_mark_eV": -0.6}, "Pd 4d": {"electrons_per_atom": 9.2, "centre_eV": -4.12, "lower_mark_eV": -5.4, "upper_mark_eV": -2.7}, "Pt 5d": {"electrons_per_atom": 8.8, "centre_eV": -4.22, "lower_mark_eV": -5.2, "upper_mark_eV": -2.7}, "In 5s": {"electrons_per_atom": 1.1, "centre_eV": -6.58, "lower_mark_eV": -8.6, "upper_mark_eV": -2.4}, "In 5p": {"electrons_per_atom": 2.4, "centre_eV": -3.17, "lower_mark_eV": -6.6, "upper_mark_eV": -0.8}, "Ga 4s": {"electrons_per_atom": 1.1, "centre_eV": -7.35, "lower_mark_eV": -9.1, "upper_mark_eV": -2.7}, "Ga 4p": {"electrons_per_atom": 2.4, "centre_eV": -3.35, "lower_mark_eV": -6.4, "upper_mark_eV": -0.8}}, "states_at_the_fermi_level_per_eV_per_atom": 0.26, "mean_states_per_eV_per_atom_in_ranges_from_the_fermi_level": {"−1.5 to 0 eV": 0.52, "−0.3 to 0 eV": 0.24, "0 to 0.3 eV": 0.36, "0 to 1.5 eV": 0.72}, "shares_at_the_fermi_level_percent": {"Zr 4d": 58, "Pt 5d": 13, "In 5p": 9, "Ga 4p": 5, "Pd 4d": 3, "In 5s": 1, "Ga 4s": 1, "the rest": 11}, "states_at_the_fermi_level_per_eV_per_atom_of_its_element": {"Zr 4d": 0.44, "Pd 4d": 0.075, "Pt 5d": 0.15, "In 5s": 0.015, "In 5p": 0.1, "Ga 4s": 0.015, "Ga 4p": 0.11}}, "ground_state": {"method": "r²SCAN", "program": "our DFT code", "energy_above_hull_meV_per_atom": 1, "magnetic_order": "none"}, "notes_on_the_results": {"notes": ["Within 1.5 eV of the Fermi level the density of states, per eV and atom and averaged over about 0.1 eV, is highest (1.05) at +0.70 eV. Within 1.5 eV of the Fermi level it is lowest (0.23) at −0.20 eV."]}, "run_times": {"this_property": ["Our DFT code, r²SCAN single point with density of states (9 atoms, 360 k-points, 2,178-point k-mesh for the density of states): 68 s on 16 vCPUs (AMD EPYC)."]}}